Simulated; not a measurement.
{"formula": "KCN", "space_group": "Pmmn", "property": "relaxed structure and ground state", "method": {"name": "rev-vdW-DF2", "program": "VASP 6.6.1", "in_general": "The crystal is relaxed with density functional theory in VASP, a plane-wave PAW code, using rev-vdW-DF2, a nonlocal van der Waals functional, with spin. DFT starts from a learned potential's guess (PET-MAD or PET-OMat) where that lies near the starting structure, and from the starting structure too where the guess goes far. A few collinear magnetic orders are tried wherever a moment survives, and the relaxation keeps the starting symmetry unless such an order lowers it. All this is at 0 K, for perfectly ordered crystals, without zero-point energy, spin–orbit coupling or a Hubbard U. VASP gives the energies, forces and stresses, and our own optimiser moves the atoms and the cell, with the stress corrected for the finite cutoff.", "caveats": ["At room temperature it is cubic, with its CN ions oriented at random. This is the ordered orthorhombic form that it takes when cold."]}, "values": {"volume_Å3_per_atom": 22.24, "density_g_per_cm3": 1.62, "formation_energy_eV_per_atom": -0.344, "band_gap_eV": 5.07, "least_direct_gap_eV": 5.33, "magnetic_order": "none"}, "structure": {"origin_choice": 2, "cell": {"a": 4.156, "b": 6.063, "c": 5.296}, "sites": [["K", "2a", 0.25, 0.25, 0.2251], ["C", "2b", 0.25, 0.75, 0.3617], ["N", "2b", 0.25, 0.75, 0.1395]], "relaxed_in": "rev-vdW-DF2", "starting_structure": "a calculated one from the Materials Cloud three-dimensional crystals database, as copied in the data set Massive Atomic Diversity", "before_relaxation": {"space_group": "Pmmn", "origin_choice": 2, "cell": {"a": 4.145, "b": 6.061, "c": 5.267}, "sites": [["K", "2a", 0.25, 0.25, 0.2275], ["C", "2b", 0.25, 0.75, 0.3602], ["N", "2b", 0.25, 0.75, 0.1366]]}}, "notes_on_the_results": {"notes": ["Relaxed KCN: space group Pmmn, 6 atoms in the primitive cell, 22.24 Å³ per atom, 1.62 g/cm³", "Neighbours: K has 4 N (2 at 2.84 and 2 at 3.07 Å) and 4 C (2 at 3.02 and 2 at 3.12 Å) [2 more C at 3.74 Å]. C has 1 N at 1.18 Å and 4 K (2 at 3.02 and 2 at 3.12 Å). N has 1 C at 1.18 Å and 4 K (2 at 2.84 and 2 at 3.07 Å).", "Formation energy: −0.344 eV per atom, from bcc K (space group Im-3m), graphite (space group P6_3/mmc) and N₂ molecules.", "Magnetism: no moments survive from a start with parallel spins.", "Band gap (rev-vdW-DF2): 5.07 eV, indirect, from the zone-boundary point k = (0, 0, 0.5) to Γ. The least direct gap is 5.33 eV, at a point near k = (0, 0, 0.23). Here k is in the reciprocal axes of the conventional cell."]}, "run_times": {"this_calculation": ["VASP, rev-vdW-DF2 single point, 2 runs (6 atoms): 24 s (36 k-points, spin-polarised, light settings) and 85 s (144 k-points) on 16 vCPUs (AMD EPYC).", "The learned potential PET-OMat, finite-difference Hessian to precondition DFT's relaxation (6 atoms): 7 s on 4 vCPUs (AMD EPYC).", "VASP, rev-vdW-DF2 relaxation (6 atoms, 36 k-points, 4 steps): 50 s on 16 vCPUs (Intel Xeon).", "VASP, rev-vdW-DF2 single point with band energies (6 atoms, 72 k-points, bands at 137 k-points): 53 s on 16 vCPUs (Intel Xeon).", "Together these used 57 vCPU-minutes."]}}